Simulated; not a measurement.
{"formula": "CaCl2", "space_group": "Pnnm", "property": "relaxed structure and ground state", "method": {"name": "rVV10", "program": "VASP 6.6.1", "in_general": "The crystal is relaxed with density functional theory in VASP, a plane-wave PAW code, using rVV10, a nonlocal van der Waals functional, with spin. DFT starts from a learned potential's guess (PET-MAD or PET-OMat) where that lies near the starting structure, and from the starting structure too where the guess goes far. A few collinear magnetic orders are tried wherever a moment survives, and the relaxation keeps the starting symmetry unless such an order lowers it. All this is at 0 K, for perfectly ordered crystals, without zero-point energy, spin–orbit coupling or a Hubbard U. VASP gives the energies, forces and stresses, and our own optimiser moves the atoms and the cell, with the stress corrected for the finite cutoff."}, "structure": {"cell": {"a": 6.161, "b": 6.482, "c": 4.135}, "sites": [["Ca", "2a", 0, 0, 0], ["Cl", "4g", 0.2582, 0.3442, 0]], "relaxed_in": "rVV10", "starting_structure": "a measured one from the Crystallography Open Database", "before_relaxation": {"space_group": "Pnnm", "cell": {"a": 6.24, "b": 6.43, "c": 4.2}, "sites": [["Ca", "2a", 0, 0, 0], ["Cl", "4g", 0.275, 0.325, 0]]}}, "values": {"volume_Å3_per_atom": 27.52, "density_g_per_cm3": 2.23, "formation_energy_eV_per_atom": -2.641, "band_gap_eV": 5.29, "least_direct_gap_eV": 5.29, "magnetic_order": "none"}, "measured": ["Measured at an unlisted temperature: a = 6.240 Å, b = 6.430 Å and c = 4.200 Å (Zeitschrift für Kristallographie 90, 374, 1935; COD 1011280). Cells that old were often given in kX units, and so may be 0.2% too short. The relaxed volume is 2.0% smaller. In the measured cell, the relaxed fractional coordinates put every atom within 0.17 Å of its measured place."], "notes_on_the_results": {"notes": ["Relaxed CaCl₂: space group Pnnm, 6 atoms in the primitive cell, 27.52 Å³ per atom, 2.23 g/cm³", "Neighbours: Ca has 6 Cl at 2.74 Å [CaCl₆ octahedron, angles 82 to 98°]. Cl has 3 Ca at 2.74 Å.", "Formation energy: −2.641 eV per atom, from fcc Ca (space group Fm-3m) and Cl₂ molecules.", "Magnetism: no moments survive from a start with parallel spins.", "Band gap (rVV10): 5.29 eV, direct, at Γ."]}, "run_times": {"this_calculation": ["VASP, rVV10 single point, 2 runs (6 atoms): 26 s (24 k-points, spin-polarised, light settings) and 38 s (128 k-points) on 16 vCPUs.", "The learned potential PET-OMat, finite-difference Hessian to precondition DFT's relaxation (6 atoms): 9 s on 4 vCPUs (AMD EPYC).", "VASP, rVV10 relaxation (6 atoms, 24 k-points, 5 steps): 85 s on 16 vCPUs (AMD EPYC).", "VASP, rVV10 single point with band energies (6 atoms, 54 k-points, bands at 91 k-points): 53 s on 16 vCPUs (AMD EPYC).", "Together these used 54 vCPU-minutes."]}}